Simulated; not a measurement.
{"formula": "Ag2(NO3)Cl", "space_group": "Pnma", "property": "refractive index and optical absorption", "method": {"name": "r²SCAN by independent particles, moved to HSE06's gap, without excitons, local fields, phonons or spin–orbit coupling", "program": "dft", "known_error": "In our tests on 54 crystals with direct gaps over 1.2 eV, it missed the refractive index measured below the gap by 3% on average, while Abbe numbers were about a quarter too high, and absorption near the edge was often only half the measured."}, "notes": ["Local fields, which are strong in a molecule or a molecular ion, would lower the index most along its bonds, and can halve the birefringence.", "The onsets share the error of HSE06's gap. In our tests on 80 compounds of Cu or Ag, HSE06 missed the measured gap by 0.35 eV on average, and was usually too narrow.", "Coordinates of k are in the reciprocal axes of the conventional cell.", "The remaining notes are on the crystal's structure and ground state.", "r²SCAN puts Cu's and Ag's filled d levels too high, so such a compound's gap is typically 0.8 to 1.5 eV too narrow, and can close."], "values": {"refractive_index_at_long_wavelengths": 1.93, "electronic_permittivity": 3.74, "refractive_index_at_589_nm": 1.99, "refractive_index_at_589_nm_by_polarisation": {"along a": 1.96, "along b": 2.09, "along c": 1.92}, "birefringence_at_long_wavelengths": 0.14, "birefringence_at_589_nm": 0.168, "abbe_number": 21, "onset_of_direct_absorption_at_1_per_μm_eV": 3.77, "onset_above_band_gap_eV": 0.51, "onset_of_direct_absorption_at_10_per_μm_eV": 3.97, "direct_absorption_at_589_nm_per_μm": 0, "efficiency_of_an_ideal_solar_cell_0.5_μm_thick_by_direct_absorption_percent": 0.3}, "structure": {"cell": {"a": 6.508, "b": 5.068, "c": 12.649}, "sites": [["Ag", "4c", 0.1423, 0.25, 0.2495], ["Ag", "4c", 0.2429, 0.25, 0.969], ["N", "4c", 0.1476, 0.25, 0.6478], ["Cl", "4c", 0.3932, 0.25, 0.4113], ["O", "4c", 0.2968, 0.25, 0.7101], ["O", "8d", 0.0709, 0.036, 0.6165]], "relaxed_in": "r²SCAN", "starting_structure": "a measured one from the Crystallography Open Database"}, "ground_state": {"method": "r²SCAN", "program": "dft", "energy_above_hull_meV_per_atom": 1, "magnetic_order": "none"}, "notes_on_the_results": {"notes": ["Every transition is moved up by 1.14 eV, which makes the least direct gap 3.65 eV, as in HSE06. The band gap in HSE06 is 3.25 eV, and without phonons nothing is absorbed between the two.", "The transition across r²SCAN's least direct gap, at a point near k = (0.15, 0, 0), is forbidden or nearly so: its Kane energy 2|p|²/m is under 0.01 eV. The first transition at that point whose mean Kane energy is 1 eV or more lies 2.44 eV higher.", "The polarisations' onsets lie close together: their spread, from where one reaches 1 per μm to where all do, is 0.04 eV.", "Up to 11 eV, the mean ε₂, smoothed, has peaks of 1.8 at 4.2 eV, 2.2 at 5.6 eV, 3.7 at 7.0 eV and 3.8 at 9.8 eV."]}, "run_times": {"this_property": ["HSE06 single point with band energies (28 atoms, 30 k-points, bands at 9 k-points): 88 s on 16 vCPUs (AMD EPYC).", "r²SCAN single point with independent-particle optics, 2 runs (28 atoms, 48 k-points): 37 s (1 k-point for the optics, 45 empty bands) and 17 min (88 empty bands) on 4 vCPUs (AMD EPYC).", "Together these used 92 vCPU-minutes."]}}